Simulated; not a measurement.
{"formula": "Ag2GaBSe4", "space_group": "I-4", "property": "point defect", "of": {"defect": "Se vacancy"}, "method": {"name": "HSE06 supercell at one k-point, with the atoms held where r²SCAN left them after a search in PBEsol, and corrected for its size", "program": "VASP 6.6.1, with our DFT code for the band gap and the permittivities, and pydefect 0.10.1 for the correction", "known_error": "Seven anion vacancies' levels were 0.5 eV from measured ones on average."}, "notes": ["Charges from +2 to −2 were calculated, in a supercell of 48 atoms whose images lie 10.6 Å apart. There, at one mean-value k-point, away from Γ, VASP relaxed 15 defect structures with PBEsol, and then, with r²SCAN, the best at each charge that the defect held. A relaxation stops, often at its first step in the second functional, once it is predicted to gain under 4 meV more in the first or 8 meV in the second, and that gain is counted. One that runs out of steps may have up to 50 meV left. The size correction (after Kumagai and Oba) uses a static permittivity of 10.1 to 11.0 by axis.", "The remaining notes are on the crystal's structure and ground state.", "r²SCAN puts Cu's and Ag's filled d levels too high, so such a compound's gap is typically 0.6 to 1.1 eV too narrow, and can close."], "caution": "Some of these results are doubtful; see the notes after them.", "values": {"host_band_gap_eV": 1.93, "stable_charges": [2, 0, -1, -2], "transition_levels": [{"charges": "+2/0", "above_valence_band_eV": 0.58, "below_conduction_band_eV": 1.35}, {"charges": "0/-1", "above_valence_band_eV": 1.8, "below_conduction_band_eV": 0.14}, {"charges": "-1/-2", "above_valence_band_eV": 1.88, "below_conduction_band_eV": 0.05}]}, "structure": {"cell": {"a": 5.883, "c": 10.154}, "sites": [["Ag", "2a", 0, 0, 0], ["Ag", "2c", 0, 0.5, 0.25], ["Ga", "2b", 0, 0, 0.5], ["B", "2d", 0, 0.5, 0.75], ["Se", "8g", 0.1935, 0.2786, 0.6366]], "relaxed_in": "r²SCAN", "starting_structure": "a calculated one from the Alexandria database"}, "ground_state": {"method": "r²SCAN", "program": "our DFT code", "energy_above_hull_meV_per_atom": 29, "magnetic_order": "none"}, "notes_on_the_results": {"notes": ["VASP then ran HSE06 on five of the defect's structures and on the perfect cell, with the atoms held. Those are the states that were stable in r²SCAN or might become so, and the hybrid hasn't tested any other charge. The valence-band top is the perfect cell's highest level, moved by r²SCAN's step from its k-point to the true top, and the gap of 1.9 eV is HSE06's by our DFT code.", "As the Fermi level rises through the gap, the defect's charge goes from +2 to 0, then −1, then −2. (+2/0) lies 0.58 eV above the valence-band top and 1.35 eV below the conduction-band bottom. It takes more than one electron at once (negative U), and there the charge +1 lies 0.71 eV higher. (0/−1) lies 1.80 eV above the valence-band top and 0.14 eV below the conduction-band bottom. (−1/−2) lies 1.88 eV above the valence-band top and 0.05 eV below the conduction-band bottom.", "Counting from the valence-band top, the study from r²SCAN's energies, in the same gap, has (+2/0) at 0.44 eV; (0/−1) at 1.64 eV; (−1/−2) at 1.81 eV.", "At a charge of +2, its nearest B (at first 2.08 Å away) moves about 0.65 Å outwards, and its nearest Ga (at first 2.43 Å away) moves about 0.9 Å outwards. At a charge of 0, one Ag atom nearby moves 1.0 Å towards the site, and then has 1 Ga at 2.68 Å, 2 Se at 2.75 to 2.83 Å and 2 Ag at 2.76 to 3.22 Å, while one other Ag atom moves 0.8 Å towards the site. At a charge of −1, with one unpaired electron and 53% of the atoms' spin on one B, one Ag and one Ga, one Ag atom nearby moves 2.2 Å, into the empty site, and then has 1 B at 2.28 Å, 1 Ga at 2.60 Å and 2 Ag at 2.71 to 3.10 Å, while one other Ag atom moves 1.1 Å towards the site. At a charge of −2, one Ag atom nearby moves 2.0 Å towards the site, and then has 1 B at 2.21 Å, 1 Ga at 2.66 Å and 2 Ag at 2.74 to 3.06 Å, while one other Ag atom moves 1.1 Å towards the site.", "That near the conduction-band bottom, and at so high a charge, (−1/−2) may not lie in the gap at all, given the error of the correction for the cell's size.", "At a charge of −1 it has in effect become Ag on Se's site beside a vacancy of Ag. No barrier to that change was calculated, so a plain vacancy may persist, with other levels. Only the nearest neighbours are listed, so longer bonds may be left out.", "The charge −1 is stable by only 0.04 eV, which is within this method's error, so it may not be stable at all."]}, "run_times": {"this_property": ["Our DFT code, r²SCAN single point (8 atoms, 4×4×4 k-mesh): 5 s on 4 vCPUs (AMD EPYC 9R45).", "Our DFT code, HSE06 single point with band energies (8 atoms, 5×5×5 k-mesh, bands at 1 k-point): 82 s on 16 vCPUs (AMD EPYC).", "Our DFT code, r²SCAN single point with band energies (8 atoms, 5×5×5 k-mesh, bands at 4 k-points): 12 s on 4 vCPUs (AMD EPYC).", "Our DFT code, r²SCAN DFPT Γ-point phonons, permittivity and Born charges with their ground state (8 atoms, 128 k-points, 432-point k-mesh for the density and further k-points of its own for the field's response): 77 s on 16 vCPUs (AMD EPYC).", "pydefect, finite-size charge corrections, 19 runs: 2 to 3 s each on 4 vCPUs, summing to 45 s.", "Its runs, timed or not, include those on the perfect crystal, and the semilocal search for the defect's structures."]}}